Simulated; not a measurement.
{"formula": "BeAl6O10", "space_group": "P2_1/c", "property": "relaxed structure and ground state", "method": {"name": "r²SCANh", "program": "dft", "in_general": "The crystal is relaxed with density functional theory in a plane-wave PAW code, using r²SCANh, a hybrid of r²SCAN with a tenth of exact exchange, with spin. DFT starts from a learned potential's guess (PET-MAD or PET-OMat) where that lies near the starting structure, and from the starting structure too where the guess goes far. A few collinear magnetic orders are tried wherever a moment survives, and the relaxation keeps the starting symmetry unless such an order lowers it. All this is at 0 K, for perfectly ordered crystals, without zero-point energy, spin–orbit coupling, a Hubbard U or long-range dispersion forces. Here r²SCAN relaxes each crystal first and searches its magnetic orders. r²SCANh then relaxes it again on a coarser k-mesh, and its energy is corrected to the usual mesh by the change that r²SCAN shows between the two. That leaves an error of about 2 meV per atom in an insulator, and up to 20 in a metal. Where both functionals give a crystal no moments and a gap of over 0.15 eV, and r²SCAN shows that the coarser mesh displaces its structure, that is corrected in the same way."}, "structure": {"cell": {"a": 8.899, "b": 13.781, "c": 9.526, "beta": 90.03}, "sites": [["Be", "4e", 0.1561, 0.1443, 0.1254], ["Be", "4e", 0.3439, 0.6453, 0.3723], ["Al", "4e", 0.0585, 0.1493, 0.459], ["Al", "4e", 0.1228, 0.6407, 0.5449], ["Al", "4e", 0.1291, 0.5412, 0.2801], ["Al", "4e", 0.1299, 0.7484, 0.2942], ["Al", "4e", 0.1402, 0.5421, 0.8068], ["Al", "4e", 0.1453, 0.1557, 0.7904], ["Al", "4e", 0.3539, 0.6552, 0.039], ["Al", "4e", 0.3654, 0.0397, 0.0302], ["Al", "4e", 0.3658, 0.0426, 0.5581], ["Al", "4e", 0.3702, 0.2483, 0.0454], ["Al", "4e", 0.3768, 0.1406, 0.2949], ["Al", "4e", 0.4433, 0.6489, 0.7057], ["O", "4e", 0.0005, 0.059, 0.8521], ["O", "4e", 0.0046, 0.7433, 0.631], ["O", "4e", 0.0077, 0.0497, 0.3624], ["O", "4e", 0.0087, 0.6556, 0.8688], ["O", "4e", 0.0193, 0.6465, 0.3765], ["O", "4e", 0.2415, 0.6489, 0.7107], ["O", "4e", 0.245, 0.0558, 0.7095], ["O", "4e", 0.2451, 0.15, 0.9706], ["O", "4e", 0.2444, 0.2378, 0.2057], ["O", "4e", 0.2486, 0.5558, 0.4472], ["O", "4e", 0.2489, 0.0536, 0.1996], ["O", "4e", 0.2534, 0.651, 0.2184], ["O", "4e", 0.2551, 0.7384, 0.4544], ["O", "4e", 0.2587, 0.5521, 0.9606], ["O", "4e", 0.2601, 0.1499, 0.4609], ["O", "4e", 0.4804, 0.1485, 0.1282], ["O", "4e", 0.4921, 0.1534, 0.62], ["O", "4e", 0.4935, 0.5497, 0.6083], ["O", "4e", 0.4955, 0.2432, 0.3829], ["O", "4e", 0.4975, 0.5592, 0.105]], "relaxed_in": "r²SCANh", "starting_structure": "a measured one from the Crystallography Open Database", "before_relaxation": {"space_group": "P2_1/c", "cell": {"a": 8.924, "b": 13.812, "c": 9.548, "beta": 90.03}, "sites": [["Be", "4e", 0.1557, 0.1441, 0.1254], ["Be", "4e", 0.3444, 0.645, 0.3722], ["Al", "4e", 0.0586, 0.1494, 0.4588], ["Al", "4e", 0.1229, 0.6407, 0.5451], ["Al", "4e", 0.1289, 0.5412, 0.2797], ["Al", "4e", 0.1301, 0.7484, 0.2944], ["Al", "4e", 0.1405, 0.542, 0.8074], ["Al", "4e", 0.1456, 0.1559, 0.7904], ["Al", "4e", 0.3535, 0.6554, 0.0389], ["Al", "4e", 0.3653, 0.0397, 0.0301], ["Al", "4e", 0.3657, 0.0426, 0.5586], ["Al", "4e", 0.3702, 0.2484, 0.0456], ["Al", "4e", 0.3768, 0.1405, 0.2951], ["Al", "4e", 0.4433, 0.6489, 0.7055], ["O", "4e", 0.0005, 0.059, 0.852], ["O", "4e", 0.0046, 0.7432, 0.6312], ["O", "4e", 0.008, 0.0497, 0.3624], ["O", "4e", 0.0087, 0.6556, 0.8692], ["O", "4e", 0.02, 0.6464, 0.3767], ["O", "4e", 0.2416, 0.6487, 0.7108], ["O", "4e", 0.245, 0.0557, 0.7097], ["O", "4e", 0.2454, 0.1501, 0.9704], ["O", "4e", 0.2447, 0.2379, 0.206], ["O", "4e", 0.2482, 0.5555, 0.4472], ["O", "4e", 0.2492, 0.0535, 0.1999], ["O", "4e", 0.2531, 0.651, 0.2179], ["O", "4e", 0.2548, 0.7387, 0.4546], ["O", "4e", 0.259, 0.552, 0.961], ["O", "4e", 0.2604, 0.1498, 0.461], ["O", "4e", 0.4797, 0.1485, 0.1285], ["O", "4e", 0.4919, 0.1533, 0.6204], ["O", "4e", 0.4936, 0.5497, 0.608], ["O", "4e", 0.4957, 0.2431, 0.3832], ["O", "4e", 0.4972, 0.5592, 0.1052]]}}, "values": {"volume_Å3_per_atom": 8.59, "density_g_per_cm3": 3.76, "formation_energy_eV_per_atom": -3.304, "band_gap_eV": 7.41, "least_direct_gap_eV": 7.41, "magnetic_order": "none"}, "measured": ["The calculation began from the structure of COD 1531069 (Alimpiev et al., Journal of Crystal Growth, 2002)."], "notes_on_the_results": {"notes": ["Relaxed BeAl₆O₁₀: space group P2_1/c, 136 atoms in the primitive cell, 8.59 Å³ per atom, 3.76 g/cm³", "Neighbours: Be1 and Be2 have 4 O at 1.56 to 1.70 Å [BeO₄ tetrahedron, angles 97 to 122°]. Al1 and Al12 have 4 O at 1.71 to 1.80 Å [AlO₄ tetrahedron, angles 106 to 117°]. Al2, Al3, Al4, Al8, Al10 and Al11 have 6 O at 1.82 to 2.04 Å [AlO₆ octahedron, uneven bonds, angles 79 to 104°]. Al5, Al6, Al7 and Al9 have 6 O at 1.81 to 2.04 Å [AlO₆ octahedron, uneven bonds, angles 77 to 105°]. O1, O2, O4, O17, O19 and O20 have 4 Al at 1.75 to 2.04 Å. O3 and O18 have 3 Al at 1.71 to 1.84 Å. O5, O8, O9, O10, O11, O12, O13 and O16 have 1 Be at 1.56 to 1.70 Å and 3 Al at 1.84 to 2.04 Å. O6 and O15 have 4 Al at 1.79 to 1.98 Å. O7 and O14 have 3 Al at 1.81 to 1.86 Å. The shortest Be–Al distance is 2.49 Å and Al–Al 2.70 Å.", "Formation energy: −3.304 eV per atom, from hcp Be (space group P6_3/mmc), fcc Al (space group Fm-3m) and O₂ molecules.", "Magnetism: no moments.", "r²SCAN had relaxed the crystal to 8.66 Å³ per atom.", "Band gap (r²SCANh): 7.41 eV, direct, at Γ. On this structure r²SCAN's gap is 6.48 eV, and direct."]}, "run_times": {"this_calculation": ["The learned potential PET-MAD, first guess at the structure, which DFT may not use (136 atoms): 37 s on 4 vCPUs (AMD EPYC).", "r²SCAN single point, 4 runs (136 atoms): from 17 s (4 k-points) to 3.2 min (36 k-points) on 16 vCPUs, summing to 5.2 min.", "r²SCAN relaxation (136 atoms, 8 k-points, 4 steps): 30 s on 16 vCPUs (Intel Xeon).", "r²SCANh relaxation (136 atoms, 4 k-points, 5 steps): 7.7 min on 32 vCPUs (Intel Xeon).", "r²SCAN single point with band energies, 2 runs (136 atoms, 8 k-points): 43 s (bands at 16 k-points) and 95 s (bands at 54 k-points) on 16 vCPUs (Intel Xeon).", "r²SCANh single point with band energies (136 atoms, 4 k-points, bands at 1 k-point): 56 s on 32 vCPUs (AMD EPYC).", "Together these used 6.8 vCPU-hours."]}}